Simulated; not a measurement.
{"film": "amorphous In–Ga–Zn oxide (In:Ga:Zn = 2:3:1)", "defect": "one added H", "method": "Plane-wave PAW DFT in VASP 6.6.1, with the potentials In_d, Ga_d_GW, Zn, O and H, at 450 eV, in a periodic amorphous cell of about 72 metal atoms, made self-consistent at the one k-point (¼, ¼, ¼). Each run begins with a rough one in PBEsol, which in a charged cell gives a BRMIX warning, as it starts from neutral atoms. Every run is a single point at a structure that r²SCAN relaxed in our DFT code, in a cell that a learned potential had quenched. A defect's structure is a minimum from a search about one site. It needn't be the lowest there, nor its charge the stable one. The cell has one defect for about 100 O, and a uniform background cancels any charge. Its O are matched to the perfect film's by the least movement, which also names any vacant site, and a distance from the defect is from the nearest of that site and its H. r²SCAN and LAK are meta-GGAs, and HSE06 is a screened hybrid. A shift is a core electron's binding energy, as XPS sees it, less its element's mean in the perfect cell. An initial-state shift has no hole, and is that of the depth of r²SCAN's 1s level, for the metals too. A shift with the hole comes from the cost in total energy of taking an electron from one atom's O 1s, In 3d, Ga 2p or Zn 2p shell and out of the cell, while the valence electrons relax, without spin, and the atoms and the other core electrons are held. That cost less the 1s level's depth is set against its mean over eight O, or two atoms of that metal, drawn at random from the perfect cell, and the difference is added to the initial-state shift. A defect's cell is aligned with the perfect one on the levels of the half of the atoms that lie furthest from the defect. The atoms described are any hydroxyl's O, the nearest metal to any H on metal and, where electrons are trapped, the nearby metal or pair of metals whose spheres gain most s electrons in r²SCAN. Beside an H, those must also match the metals that hold the electrons in our DFT code. If that leaves no O or no metal, the most changed one is added, which is that within 4 Å whose 1s level the defect moves most, up or down. In, Ga and Zn count as bonded to O within 2.65, 2.35 and 2.5 Å, and to H within 2.45, 2.2 and 2.25, and H to O within 1.3.", "film's_making": "The film is modelled by 8 cubic, periodic and stoichiometric cells of 174 atoms, with no surface and no hydrogen of their own. A learned potential cooled each from a melt, at 10 K/ps from 1,900 to 700 K, at no pressure. r²SCAN relaxed the cells to zero pressure, though a cube keeps a shear stress of about 1 GPa, and aged them: it put a vacancy (neutral, and +2) or a proton at each O, or a hydride beside each metal atom, relaxed, undid that and relaxed again, and kept any form that was over 0.04 eV lower with no O–O or metal–metal bond. A wider search can still find lower ones. A sputtered or ALD film isn't made so, and its structure may differ.", "known_errors": "An initial-state shift can have the wrong sign beside a defect: in our first 450 or so defects, r²SCAN's hole added 0.4 to 1.0 eV at a hydroxyl, and took 0.3 to 1.0 eV from a metal with trapped electrons, 0.2 ± 0.1 from a hydride's metal and 0.1 ± 0.2 from an O beside a vacancy. Beside a charged defect that was alone, with no free carriers, the shifts would be roughly 0.2 eV higher for each positive charge and lower for each negative one, which can be 100% of them, and that isn't added. The few drawn atoms leave the zero of the shifts with a hole unsure by about 0.04 eV, or 8% of a shift of 0.5 eV. In five defects' cells, a cutoff of 600 eV or four k-points moved r²SCAN's shifts by at most 0.01 eV, or 2% of their mean size. Between gases, such shifts were within about 5% of those of PySCF with all electrons, though each metal had only two or three gases. No larger cell was tried, and no second code has repeated a film.", "lab_check": "Against hydroxyls' measured O 1s shifts in eight crystalline hydroxides and oxyhydroxides, r²SCAN's were 14% (0.16 eV) off on average, mostly too small, which passes our bar of 25%. LAK's and HSE06's were 12% off. In amorphous InGaZnO₄, ZnGa₂O₄ and ZnAl₂O₄, seven separations of O 1s from a metal's line, less the same in that metal's own oxide, were 92% (0.23 eV) off in r²SCAN, which misses that bar, though the sources themselves scatter by 0.1 to 0.3 eV. The shifts of metal–metal bonds in GaSe and InSe had the right sign and were 33% too small, but are too few for a test. No shift at a vacancy or a hydride was checked.", "series": "XPS shifts: added H atoms in amorphous In–Ga–Zn oxide (In:Ga:Zn = 2:3:1)", "cell": {"name": "cell 2, site 93", "atoms_with_no_defect": "In24 Ga36 Zn12 O102", "side_Å": 12.98, "film's_density_g/cm³": 5.81}, "charge": "−1", "hydrogen_is": "a hydroxyl", "atoms_within_4_Å_of_the_defect_or_described_below,_by_their_numbers_in_this_cell,_xyz_in_Å": "H 174: 0.00 0.00 0.00; O 154: -0.61 -0.53 -0.53; O 103: 1.44 1.24 -0.41; O 172: 1.00 -1.25 1.48; Ga 35: -0.49 -2.21 0.62; Ga 49: -2.41 0.05 0.37; Ga 54: 2.21 0.22 1.05; In 15: 0.99 -0.39 -2.28; In 17: -0.16 2.55 -1.06; O 93: -1.62 1.24 1.87; O 90: -2.14 1.83 -0.57; O 131: -2.15 -1.66 1.15; O 147: -0.47 1.32 -2.87; O 99: 1.64 1.30 2.46; Zn 64: 2.42 -2.31 -1.02; O 133: -3.15 -0.50 -1.45; O 168: 3.39 -1.14 0.33; O 78: -0.53 -3.56 -0.70; Zn 61: 1.34 3.00 1.77; Ga 53: 0.60 -1.84 3.28; In 11: -2.58 1.14 -2.63; O 72: -0.28 -1.68 -3.49; O 159: -0.53 -0.43 3.89; O 139: -0.04 3.93 0.64; In 9: -2.17 3.14 1.16; O 140: -0.05 -3.37 2.16", "about_this_form": ["In r²SCAN this form's highest filled level lies over the conduction edge or within 0.3 eV of it, so in a larger cell the band may take its electrons.", "Its H is bonded as at charge +1, and metals nearby trap the two further electrons. Except in Ga-rich films with no In, such forms nearly always lie over their site's form at +1 in HSE06, even with the Fermi level at the conduction edge."], "atoms": [{"line": "O 1s of atom 154", "is": "a hydroxyl's O", "neighbours_(and_how_many_O_each_metal_has)": "Ga at 2.05 Å (5 O), Ga at 2.09 Å (6 O), In at 2.38 Å (5 O); H at 0.969 Å", "from_the_defect_Å": 0.97, "in_the_perfect_film": "Ga at 1.96 Å (5 O), Zn at 1.98 Å (4 O), In at 2.07 Å (5 O), In at 2.48 Å (6 O)", "moved_from_there_Å": 1.86, "initial-state_shift_in_r²SCAN_eV": 0.08, "of_which_the_change_from_the_perfect_film_eV": 0.41, "shift_with_the_hole_eV": {"r²SCAN": 0.49, "LAK": 0.58, "HSE06": 0.35}}, {"line": "In 3d of atom 15", "is": "a metal with a share of the trapped electrons", "neighbours": "O at 2.12, 2.17, 2.33, 2.38 and 2.53 Å; nearest metal Zn at 2.70 Å", "from_the_defect_Å": 2.52, "in_the_perfect_film": "O at 2.04, 2.07, 2.13, 2.16 and 2.33 Å; nearest metal Zn at 3.16 Å", "moved_from_there_Å": 0.29, "s_electrons_gained_in_r²SCAN": 0.14, "initial-state_shift_in_r²SCAN_eV": -0.24, "of_which_the_change_from_the_perfect_film_eV": -0.16, "shift_with_the_hole_eV": {"r²SCAN": -1.16, "LAK": -1.18, "HSE06": -1.33}}, {"line": "Zn 2p of atom 64", "is": "a metal with a share of the trapped electrons", "neighbours": "O at 2.01, 2.03 and 2.05 Å; nearest metal In at 2.70 Å", "from_the_defect_Å": 3.5, "in_the_perfect_film": "O at 1.98, 1.98, 1.99 and 1.99 Å; nearest metal Ga at 3.07 Å", "moved_from_there_Å": 0.2, "s_electrons_gained_in_r²SCAN": 0.07, "initial-state_shift_in_r²SCAN_eV": 0.33, "of_which_the_change_from_the_perfect_film_eV": 0.49, "shift_with_the_hole_eV": {"r²SCAN": -0.6, "LAK": -0.71, "HSE06": -0.76}}], "other_atoms_within_4_Å": {"columns": "the atom (and its neighbours), its distance from the defect in Å, its initial-state shift in r²SCAN, and the change in that from the perfect film, in eV", "rows": ["O 103 (In3Ga) 1.94 0.04 -0.29", "O 172 (Ga3) 2.18 -0.68 0.16", "Ga 35 (5 O) 2.35 -0.39 0.12", "Ga 49 (6 O, was 5 O) 2.44 -0.69 -0.24", "Ga 54 (5 O) 2.46 0.00 0.06", "In 17 (6 O) 2.77 -0.12 -0.06", "O 93 (InGa2) 2.77 -0.71 0.02", "O 90 (In3Ga) 2.88 -0.21 -0.27", "O 131 (Ga2Zn) 2.94 -1.18 -0.63", "O 147 (In4) 3.19 -0.16 -0.20", "O 99 (Ga2Zn) 3.23 -0.38 -0.03", "O 133 (InGa2) 3.50 -0.32 -0.13", "O 168 (In2GaZn) 3.59 0.20 -0.05", "O 78 (InGa2) 3.67 -0.21 0.46", "Zn 61 (4 O) 3.73 -0.13 -0.05", "Ga 53 (5 O) 3.81 -0.18 0.14", "In 11 (5 O) 3.85 -0.13 -0.09", "O 72 (In2Ga) 3.88 0.04 0.18", "O 159 (Ga3) 3.95 -0.53 0.20", "O 139 (In2GaZn) 3.98 0.50 -0.05", "In 9 (6 O) 3.99 0.01 -0.03", "O 140 (In2Ga2) 4.00 0.03 0.13"]}, "initial-state_shifts_in_r²SCAN_of_the_cell's_101_O_other_than_a_hydroxyl's": {"mean_change_from_the_perfect_film_of_the_14_within_4_Å_eV": -0.03, "greatest_eV": {"here": 0.95, "at_the_same_sites_in_the_perfect_film": 1.0}, "number_over_+0.8_eV": {"here": 2, "at_the_same_sites_in_the_perfect_film": 1}}, "rough_addition_to_the_shifts_beside_the_defect_if_it_were_alone,_with_no_background_or_free_carriers,_as_a_point_charge_in_the_film's_calculated_static_permittivity_eV": -0.2, "mean_seconds_for_one_hole_on_16_vCPUs,_with_the_last_two_starting_from_r²SCAN's_orbitals": {"the start in PBEsol": 357, "r²SCAN": 501, "LAK": 609, "HSE06": 3354}, "run_times": ["r²SCAN ground state, with core levels and field gradients, in VASP, 2 runs (174 to 175 atoms): 603 to 697 s each on 16 vCPUs (AMD EPYC, Intel Xeon).", "single points with a core hole in r²SCAN, then LAK, then HSE06, in VASP, 3 runs (175 atoms): 4,378 to 5,129 s each on 16 vCPUs (AMD EPYC, Intel Xeon).", "LAK ground state, with core levels and field gradients, in VASP (175 atoms): 842 s on 16 vCPUs (AMD EPYC).", "HSE06 ground state, with core levels and field gradients, in VASP (175 atoms): 3,199 s on 16 vCPUs (Intel Xeon)."]}